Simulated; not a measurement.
{"formula": "Sc6MnNi5", "space_group": "Pmma", "property": "relaxed structure and formation energy", "method": {"name": "r²SCAN", "program": "dft", "known_error": "On magnetic metals in our tests, it missed measured formation enthalpies by 0.08 eV per atom and volumes by 2% on average. Its competing phases and elements may have used any of our builds. Put on one zero, their energies agreed within 0.13 meV per atom in nine of ten, but about one magnetic run in fifty ended in another state."}, "notes": ["A learned potential took the relaxation's first steps, and DFT finished it. No distortion of lower symmetry was looked for, except any that an order of spins or orbitals brings, so the crystal may be unstable against one.", "The hull is built from a list of measured and predicted phases of these elements, in the same method. Most of those were relaxed by a learned potential and then loosely by DFT, which in a few left the potential's cell as it was.", "In our tests the cohesive energies of 22 transition metals missed by 0.4 eV per atom on average, and a compound carries its elements' errors in proportion.", "The states at the Fermi level are averaged over about 0.1 eV.", "A label such as Sc1 counts that element's sites, in the structure's order.", "The formation energy is relative to hcp Sc (ferromagnetic in r²SCAN, unlike the real metal; the moments lower that metal by about 40 meV per Sc atom), antiferromagnetic δ-Mn (lower in r²SCAN than its usual form) and ferromagnetic fcc Ni.", "Our list of phases has no other structure of this formula, so none was compared.", "r²SCAN can give a metal moments that are too large, or that the real one lacks, and can choose the wrong order."], "values": {"formation_energy_eV_per_atom": -0.369, "energy_above_hull_meV_per_atom": 40, "cohesive_energy_eV_per_atom": 4.59, "band_gap_eV": 0.0, "states_at_fermi_level_per_eV_per_atom": 0.64, "unenhanced_sommerfeld_coefficient_mJ_per_K2_per_mol_of_atoms": 1.5, "density_g_per_cm3": 5.27, "volume_Å3_per_atom": 16.23, "magnetic_order": "antiferromagnetic", "kind_of_order_is_decided_in_this_method": true, "net_moment_μB_per_formula_unit": 0.0, "dimensions_of_bonding": 3, "is_polar": false, "nearest_neighbours_Å": {"Sc–Ni": 2.62, "Sc–Mn": 2.81}, "neighbours": {"Sc1": "7 Ni at 2.71 to 2.95 Å, 1 Mn at 2.81 Å and 6 Sc at 3.08 to 3.26 Å", "Sc2": "7 Ni at 2.66 to 2.82 Å, 1 Mn at 2.87 Å and 6 Sc at 3.11 to 3.27 Å", "Sc3": "6 Ni at 2.62 to 2.76 Å, 2 Mn at 2.81 Å and 6 Sc at 3.01 to 3.37 Å", "Mn": "8 Sc (6 at 2.81 and 2 at 2.87 Å) and 6 Ni (2 at 2.97, 2 at 3.17 and 2 at 3.19 Å)", "Ni1 and Ni3": "8 Sc at 2.70 to 2.82 Å, 2 Mn at 3.17 to 3.19 Å and 4 Ni at 3.16 to 3.27 Å", "Ni2": "8 Sc (2 at 2.62, 4 at 2.79 and 2 at 2.95 Å), 2 Mn at 2.97 Å and 2 Ni at 3.20 Å", "Ni4 and Ni5": "8 Sc at 2.66 to 2.75 Å and 6 Ni at 3.13 to 3.24 Å"}, "lowest_mixture_of_other_formulas": [{"formula": "ScNi", "space_group": "Pm-3m", "share_of_atoms": 0.75, "formation_energy_eV_per_atom": -0.466, "structure_is_from": "the Materials Project"}, {"formula": "ScMn2", "space_group": "Fd-3m", "share_of_atoms": 0.125, "formation_energy_eV_per_atom": -0.138, "structure_is_by_analogy": true}, {"formula": "Sc2Ni", "space_group": "Pnma", "share_of_atoms": 0.125, "formation_energy_eV_per_atom": -0.337, "structure_is_by_analogy": true}], "energy_above_that_mixture_meV_per_atom": 40}, "structure": {"cell": {"a": 4.493, "b": 6.384, "c": 13.58}, "sites": [["Sc", "4k", 0.25, 0.2532, 0.0775], ["Sc", "4k", 0.25, 0.256, 0.421], ["Sc", "4k", 0.25, 0.2642, 0.7482], ["Mn", "2e", 0.25, 0, 0.2472], ["Ni", "2e", 0.25, 0, 0.5877], ["Ni", "2e", 0.25, 0, 0.8959], ["Ni", "2f", 0.25, 0.5, 0.2479], ["Ni", "2f", 0.25, 0.5, 0.5802], ["Ni", "2f", 0.25, 0.5, 0.9154]], "relaxed_in": "r²SCAN", "before_relaxation": {"source": "a calculated one from the Alexandria database", "space_group": "Cmmm", "cell": {"a": 4.49, "b": 13.431, "c": 6.293}, "sites": [["Sc", "4k", 0, 0, 0.2472], ["Sc", "8n", 0, 0.3354, 0.2482], ["Mn", "2b", 0.5, 0, 0], ["Ni", "2c", 0.5, 0, 0.5], ["Ni", "4i", 0, 0.1662, 0], ["Ni", "4j", 0, 0.1692, 0.5]]}}, "notes_on_the_results": {"notes": ["The crystal's relaxation began in space group Cmmm with 12 atoms in the primitive cell, and didn't keep that symmetry.", "Against the structure on which the magnetic orders were first compared, the lowest one's relaxation shifts atoms by up to 0.16 Å."]}, "run_times": {"relaxation_and_ground_state": ["The learned potential PET-OMat, first guess at the structure, which DFT may not use (12 atoms): 7 s on 4 vCPUs (Intel Xeon).", "r²SCAN single point (12 atoms, 48 k-points, spin-polarised): 29 s on 4 vCPUs (Intel Xeon).", "r²SCAN single point, 15 runs (spin-polarised): from 7 s (12 atoms, 300 k-points, light settings) to 2.9 min (48 atoms, 120 k-points) on 16 vCPUs, summing to 12 min.", "r²SCAN relaxation, 4 runs (spin-polarised): from 20 s (12 atoms, 192 k-points, 8 steps) to 1.8 min (48 atoms, 48 k-points, 7 steps) on 16 vCPUs, summing to 5.1 min.", "r²SCAN single point with band energies (48 atoms, 120 k-points, bands at 84 k-points, spin-polarised): 2.5 min on 16 vCPUs (AMD EPYC).", "Together these used 5.3 vCPU-hours."]}}